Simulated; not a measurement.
{"material": "amorphous Hf₆₀Zr₂₈Al₁₂ oxide", "nominal_atomic_percent": {"Al": 4.08, "Hf": 20.41, "O": 65.99, "Zr": 9.52}, "how_its_cells_were_made": "The learned potential PET-MAD-S 1.6 cooled 6 melts of about 99 atoms (starting temperature 4000 to 4500 K) at 89 to 300 K/ps, with its pressure corrected to DFT's, to 45% of their starting temperature, and then to 300 K in a few ps. VASP, in r²SCAN+rVV10 without spin, then relaxed each glass's atoms and volume at 0 K. Springs kept the hot anions from pairing. So fast a quench leaves more disorder than a real glass has, and the composition may really crystallise or unmix.", "cell": "Number 4 of 6. One cell's values scatter about the glass's.", "atoms_in_the_cell": {"Al": 4, "Hf": 20, "O": 64, "Zr": 9}, "structure": {"method": "A learned potential's quench, last relaxed in r²SCAN+rVV10 by our DFT code.", "cubic_cell_side_angstrom": 10.463, "positions_angstrom": {"Al": [[9.49, 2.1, 5.06], [10.34, 4.92, 6.32], [1.92, 6.7, 5.14], [2.61, 10.44, 7.25]], "Hf": [[1.97, 9.34, 2.54], [5.99, 3.57, 6.83], [3.97, 1.04, 4.41], [4.33, 7.78, 3.73], [9.99, 9.19, 5.37], [3.91, 4.49, 4.27], [3.28, 5.3, 9.01], [6.83, 9.72, 4.66], [9.26, 0.06, 8.01], [7.6, 6.34, 4.8], [6.82, 2.54, 3.87], [8.3, 5.51, 8.7], [8.61, 4.77, 1.72], [4.9, 4.73, 1.31], [9.44, 0.41, 2.32], [1.48, 5.85, 2.07], [9.95, 7.83, 0.34], [5.98, 10.28, 7.68], [0.97, 7.79, 7.88], [5.25, 6.81, 6.92]], "O": [[0.01, 1.86, 3.47], [7.8, 2.73, 5.69], [3.61, 3.99, 6.27], [8.44, 1.64, 1.15], [9.93, 0.66, 6.08], [0.33, 3.92, 1.62], [2.21, 7.44, 3.45], [10.13, 6.8, 9.1], [2.73, 2.72, 4.22], [5.24, 1.9, 7.96], [5.25, 2.49, 5.2], [2.95, 4.2, 2.08], [1.29, 8.29, 5.79], [5.84, 9.12, 0.2], [7.37, 6.23, 7.04], [5.99, 8.85, 2.87], [0.82, 0.32, 1.4], [9.0, 4.08, 10.26], [9.91, 9.62, 9.79], [2.45, 1.46, 8.22], [8.37, 8.3, 4.57], [9.59, 8.56, 7.28], [4.53, 6.05, 2.82], [1.06, 9.94, 7.8], [3.42, 0.11, 10.42], [5.95, 7.79, 5.16], [5.28, 10.4, 5.76], [5.78, 0.79, 3.27], [1.74, 5.4, 10.41], [3.35, 7.1, 8.06], [5.82, 8.27, 8.17], [5.29, 3.56, 2.95], [6.77, 4.14, 0.81], [3.98, 9.8, 8.04], [3.72, 6.6, 5.38], [7.35, 6.26, 2.7], [9.37, 5.73, 5.15], [5.94, 5.04, 5.26], [10.28, 1.68, 9.04], [4.2, 3.82, 10.1], [3.41, 9.53, 4.11], [7.99, 6.7, 0.01], [9.82, 4.54, 7.95], [1.95, 8.58, 9.57], [0.21, 9.58, 3.54], [2.53, 0.88, 5.82], [1.21, 6.01, 6.68], [3.16, 0.88, 2.46], [0.25, 3.27, 5.79], [7.52, 0.69, 8.86], [8.61, 8.99, 1.58], [4.44, 6.43, 0.01], [1.19, 7.89, 1.33], [1.92, 2.3, 0.18], [7.27, 3.7, 8.43], [8.32, 3.69, 3.3], [3.74, 8.67, 1.62], [1.82, 5.19, 4.11], [9.95, 6.27, 1.84], [7.64, 10.01, 6.55], [1.97, 3.89, 8.32], [8.21, 0.73, 3.98], [5.09, 5.1, 7.94], [5.6, 1.55, 0.34]], "Zr": [[1.26, 0.32, 9.82], [7.4, 2.42, 10.09], [3.93, 1.94, 9.56], [7.0, 7.86, 1.35], [0.53, 3.67, 9.81], [1.67, 2.52, 2.36], [2.09, 2.8, 6.5], [4.93, 10.43, 1.53], [3.99, 8.4, 9.73]]}}, "density": {"method": "The volume that VASP's r²SCAN+rVV10 gave after the learned potential's quench.", "known_error": "It was 4% from the measured density (root mean square) in 45 oxide glasses and dense films.", "g_per_cm3": 8.01}, "thermal_conductivity": {"method": "Calculated by the harmonic theory of Allen and Feldman, in r²SCAN+rVV10 without spin, by our plane-wave PAW DFT code. That relaxed the cell's atoms again at its volume, to 0.003 eV/Å, and found its force constants by perturbation theory, at 500 eV and Γ. They were interpolated to 4×4×4 wavevectors, with the long-ranged forces of the Born charges. A mode's diffusivity sums its couplings to the others by the heat flux, and we gave that sum's delta function a Gaussian's standard deviation of 1.2 meV, which is four spacings of the lower half of the modes. The modes have Bose–Einstein statistics, and the structure is frozen at every temperature. Anharmonicity, the long free paths of sound waves, any electrons' heat and a film's interfaces are left out.", "known_error": "It usually reads low, and it failed its check on films. For about 55 bulk oxide glasses at room temperature, it gave a median 0.8 of the measured value, and 0.65 to 1.1 for eight in ten. About a quarter of those were measured as diffusivities, which we multiplied by our own heat capacities. For 19 oxide and nitride films the median was 0.8 too, but that range was 0.5 to 1.6, and it predicted the changes between one laboratory's films no better than assuming none. In–Zn and In–Ga–Zn oxides read 0.45 to 0.75, and no oxide of Hf or Zr could be checked. Other temperatures are nearly unchecked, and the cold values can be much lower still, as Si₃N₄'s was at 100 K.", "at_300_k_w_per_m_k": 0.923, "along_x_y_and_z_at_300_k_w_per_m_k": [0.897, 0.948, 0.925], "by_temperature_w_per_m_k": {"100 K": 0.418, "150 K": 0.603, "200 K": 0.745, "250 K": 0.849, "300 K": 0.923, "400 K": 1.02, "500 K": 1.07, "600 K": 1.1}}, "dielectric_response": {"method": "Perturbation theory in r²SCAN+rVV10 by our DFT code, on a shifted 2×2×2 mesh, with the ions' part from the harmonic modes at Γ. One soft mode can dominate that part in a cell.", "known_error": "These weren't themselves checked against measurements. In 356 oxide cells both constants were a median 2% above those of a method in VASP, whose static constant erred by about 25% against measured oxides. That one was 1.6 to 1.8 times too high for five of nine films with much La or Zr, and only 0.4 to 0.6 of the four highest measured constants, those of Nb₂O₅, SrTa₂O₆, LaLuO₃ and a bismuth borate.", "electronic_dielectric_constant": 4.46, "static_dielectric_constant": 20.5, "mean_born_charges_e": {"Al": 3.12, "Hf": 5.01, "O": -2.48, "Zr": 5.11}}, "notes_on_the_results": {"remarks": ["1 of the 6 melts showed Bragg peaks at first, and ended amorphous only when cooled again, faster."]}, "run_times": ["r²SCAN+rVV10 relaxation, perturbation theory with a field and Allen–Feldman sums in our DFT code (97 atoms): 649 s on 16 vCPUs (AMD EPYC)."]}